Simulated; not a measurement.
{"formula": "BaMnSn2Se4", "space_group": "Cmcm", "property": "magnetic ground state among collinear orders", "method": {"name": "r²SCAN+rVV10", "program": "dft", "known_error": "On insulators without a U in our tests, it told rightly whether a magnet has a net moment or is an antiferromagnet in 124 of 135, missed measured ordered moments by 0.4 μB on average, and gave an order to 9 of 22 that really have none. Its competing phases and elements may have used any of our builds. Put on one zero, their energies agreed within 0.13 meV per atom in nine of ten, but about one magnetic run in fifty ended in another state."}, "notes": ["The moments are spins alone, and a site's is that within a sphere whose radius is about 0.4 of its atom's shortest bond.", "The values with spin–orbit coupling rest on a further run, with no atom moved and the spins started along c. All the others leave it out.", "Without a U, the gap in r²SCAN+rVV10 of a compound with moments on an open d shell can be several times too narrow."], "caution": "Some of these results are doubtful; see the notes after them.", "values": {"magnetic_order": "antiferromagnetic", "kind_of_order_is_decided_in_this_method": true, "net_moment_μB_per_formula_unit": 0.0, "site_moments_μB": {"Mn": [4.16, -4.16]}, "with_spin_orbit": {"sizes_of_spin_moments_μB": {"Mn": 4.16}}, "without_it_on_the_same_k_points": {"sizes_of_spin_moments_μB": {"Mn": 4.16}}, "list_of_orders": [{"order": "the ground state's order (spins opposed in all of the Mn–Mn pairs at 4.28 Å, half at 7.49 Å and half at 8.13 Å)", "energy_meV_per_magnetic_atom": -45}, {"order": "spins opposed in none of the Mn–Mn pairs at 4.28 Å, all at 7.49 Å and all at 8.13 Å", "energy_meV_per_magnetic_atom": -5.9}, {"order": "spins opposed in none of the Mn–Mn pairs at 4.28 Å, all at 7.49 Å and half at 8.13 Å", "energy_meV_per_magnetic_atom": -5.8}, {"order": "spins opposed in none of the Mn–Mn pairs at 4.28 Å, none at 7.49 Å and all at 8.13 Å", "energy_meV_per_magnetic_atom": -4.0}, {"order": "parallel spins", "energy_meV_per_magnetic_atom": 0}]}, "structure": {"cell": {"a": 4.265, "b": 14.354, "c": 14.79}, "sites": [["Ba", "4c", 0, 0.1113, 0.25], ["Mn", "4c", 0, 0.841, 0.25], ["Sn", "8f", 0, 0.3702, 0.0488], ["Se", "4a", 0, 0, 0], ["Se", "4c", 0, 0.4362, 0.25], ["Se", "8f", 0, 0.2718, 0.6214]], "relaxed_in": "r²SCAN+rVV10", "starting_structure": "a calculated one from the Alexandria database"}, "ground_state": {"method": "r²SCAN+rVV10", "program": "dft", "energy_above_hull_meV_per_atom": 85}, "notes_on_the_results": {"notes": ["By their coarse meshes of k-points, the list's energies can be several meV off.", "Spins are opposed in all of the Mn–Mn pairs at 4.27 Å. The spins form (110) layers 1.3 to 2.8 Å apart, two up and two down.", "This is the lowest state found from seven collinear starts. The list's distances and energies, per Mn, are from rougher runs with fewer k-points, on the structure relaxed from parallel spins. With the two compared states relaxed and with the full k-points, this state lies 48 meV per Mn below parallel spins. The list leaves out further states, from −3.8 up."]}}